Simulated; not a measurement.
{"formula": "CsRb(IO3)2", "space_group": "Pm", "property": "effective masses", "method": {"name": "r²SCAN without spin–orbit coupling or phonons, as the bare bands' conductivity masses, averaged over each edge's carriers at 300 K", "program": "The DFT code and BoltzTraP2 26.3.1", "known_error": "In our tests against HSE06 with spin–orbit coupling, r²SCAN's mean masses were 8% off for the electrons of 12 semiconductors and 13% off for the holes of nine, which were mostly too light."}, "notes": ["A carrier's mass is the harmonic mean over directions.", "The distance to the next band is the least at one k-point, among the states within 0.1 eV of the edge.", "Spin–orbit coupling on its heavy atoms can change the masses markedly.", "Coordinates of k are in the reciprocal axes of the conventional cell.", "The remaining notes are on the crystal's structure and ground state.", "The gap in r²SCAN is typically 20 to 30% too narrow, by our tests."], "structure": {"cell": {"a": 4.601, "b": 6.536, "c": 6.546, "beta": 90.66}, "sites": [["Cs", "1a", 0, 0, 0], ["Rb", "1b", 0.01, 0.5, 0.4919], ["I", "1a", 0.4836, 0, 0.4845], ["I", "1b", 0.5243, 0.5, 0.9802], ["O", "1a", 0.0921, 0, 0.5153], ["O", "1b", 0.9154, 0.5, 0.0204], ["O", "2c", 0.4899, 0.2889, 0.8019], ["O", "2c", 0.518, 0.2143, 0.3098]], "relaxed_in": "r²SCAN", "starting_structure": "a calculated one from the Open Quantum Materials Database"}, "values": {"electron_mass_mₑ": 0.62, "electron_masses_by_direction_mₑ": {"along c": 0.46, "along b": 0.53, "along a": 1.3}, "electron_density_of_states_mass_mₑ": 0.66, "effective_density_of_conduction_states_at_300_K_per_cm3": 1.3e+19, "conduction_bottom_at": "zone-boundary point k = (0.5, 0, 0)", "distance_to_the_next_conduction_band_eV": 0.33, "hole_mass_mₑ": 0.97, "hole_masses_by_direction_mₑ": {"normal to the ab plane": 0.7, "along b": 1.1, "along a": 1.3}, "hole_density_of_states_mass_mₑ": 0.94, "effective_density_of_valence_states_at_300_K_per_cm3": 2.3e+19, "valence_top_at": "zone-boundary point k = (0.5, 0, 0)", "distance_to_the_next_valence_band_eV": 0.6}, "ground_state": {"method": "r²SCAN", "program": "dft", "energy_above_hull_meV_per_atom": 3, "magnetic_order": "none"}, "run_times": {"this_property": ["r²SCAN single point with band energies (10 atoms, 48 k-points, bands at 84 k-points): 25 s on 4 vCPUs (Intel Xeon).", "r²SCAN single point with band energies, 4 runs (10 atoms, 48 k-points): from 9 s (bands at 260 k-points) to 11 s (bands at 320 k-points) on 16 vCPUs (AMD EPYC), summing to 41 s.", "BoltzTraP2, band interpolation and Boltzmann transport (10 atoms, 4 bands, 581 irreducible k-points): 5 s on 4 vCPUs (Intel Xeon).", "Together these used 13 vCPU-minutes."]}}